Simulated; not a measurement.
{"formula": "KSrCuBr5", "space_group": "C2/c", "property": "magnetic ground state among collinear orders", "method": {"name": "r²SCAN+U+rVV10 (U = 3 eV on Cu)", "program": "dft", "known_error": "It can choose the wrong order, or give one to a crystal that really has none, and on three antiferromagnets of divalent Cu in our tests, r²SCAN with a U made the strongest coupling 1.3 to 1.9 times the measured one. Its competing phases and elements may have used any of our builds. Put on one zero, their energies agreed within 0.13 meV per atom in nine of ten, but about one magnetic run in fifty ended in another state."}, "notes": ["The moments are spins alone, and a site's is that within a sphere whose radius is about 0.4 of its atom's shortest bond.", "A label such as Br2 counts that element's sites, in the structure's order.", "In our tests on five chlorides and bromides, the gap in r²SCAN with a U was up to 1.5 eV too narrow."], "caution": "Some of these results are doubtful; see the notes after them.", "structure": {"cell": {"a": 8.942, "b": 13.066, "c": 10.473, "beta": 114.54}, "sites": [["K", "4e", 0, 0.3426, 0.25], ["Sr", "4a", 0, 0, 0], ["Cu", "4e", 0, 0.6737, 0.25], ["Br", "4e", 0, 0.1, 0.25], ["Br", "8f", 0.1002, 0.2148, 0.6209], ["Br", "8f", 0.1435, 0.4439, 0.9353]], "relaxed_in": "r²SCAN+U+rVV10 (U = 3 eV on Cu)", "starting_structure": "a calculated one from the Alexandria database"}, "values": {"magnetic_order": "antiferromagnetic", "kind_of_order_is_decided_in_this_method": true, "net_moment_μB_per_formula_unit": 0.0, "site_moments_μB": {"Cu": [0.53, -0.53], "Br2": [0.06, -0.06], "Br3": [0.07, -0.07]}, "list_of_orders": [{"order": "the ground state's order (spins opposed in all of the Cu–Cu pairs at 5.65 Å and all at 6.93 Å)", "energy_meV_per_magnetic_atom": -1.1}, {"order": "spins opposed in half of the Cu–Cu pairs at 5.65 Å and none at 6.93 Å", "energy_meV_per_magnetic_atom": -1.0}, {"order": "spins opposed in none of the Cu–Cu pairs at 5.65 Å and all at 6.93 Å", "energy_meV_per_magnetic_atom": -1.0}, {"order": "spins opposed in half of the Cu–Cu pairs at 5.65 Å and half at 6.93 Å", "energy_meV_per_magnetic_atom": -0.7}, {"order": "parallel spins", "energy_meV_per_magnetic_atom": 0}]}, "ground_state": {"method": "r²SCAN+U+rVV10", "program": "dft", "energy_above_hull_meV_per_atom": 103}, "notes_on_the_results": {"notes": ["By their coarse meshes of k-points, the list's energies can be several meV off.", "Spins are opposed in all of the Cu–Cu pairs at 5.65 Å and in all at 6.93 Å. The spins form alternating (001) layers, 4.8 Å apart.", "This is the lowest state found from ten collinear starts. The list's distances and energies, per Cu, are from rougher runs with fewer k-points, on the structure relaxed from parallel spins. With the full k-points, and relaxed only where that promised a gain, this state lies 1.1 meV per Cu below parallel spins. Relaxing this order promised next to no gain, so its structure is the one to which the parallel start relaxed. The list leaves out further states, from −0.7 up.", "The electrons with a U may settle in several states, and this is the lowest that a search found in this cell."]}}